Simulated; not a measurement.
{"formula": "La4CO3", "space_group": "Cmmm", "property": "optical response and colour of a metal", "method": {"name": "r²SCAN", "program": "dft", "known_error": "In our tests on 21 metals, its reflectance near 633 nm missed the measured one by 4 percentage points in the median, but by 19 to 28 in copper, TiN and AuAl₂, and in an earlier test by 38 in VN."}, "notes": ["The spectrum is that of independent particles, without local fields or spin–orbit coupling. The free electrons' damping isn't calculated, but taken as 0.1 eV. The transitions between bands are smeared by 0.1 eV, and their lifetimes, which would smooth peaks and dips, are left out.", "A reflectance is a flat surface's at normal incidence, and the colour is that of its mirror reflection in daylight. They and ε are means over polarisations. The film is free-standing and has that mean ε, and the sunlight is AM1.5G. The sphere is far smaller than the wavelength, and a value for a range is a mean over photon energy. The dip is the lowest clear local minimum from 390 to 750 nm, and its place is only rough.", "r²SCAN misplaces the f levels of La, so the transitions from or to them are unreliable.", "The lowest plasmon is taken as the first energy at which ε₁ rises through zero with an ε₂ under 2, or under 5 if that zero is sharp. The strongest peak of energy loss can lie far higher. Over 8 eV ε₁ often grazes zero, so the plasmon can be many eV wide, and another zero could have counted. Its energy hasn't been tested against measurement."], "structure": {"cell": {"a": 7.405, "b": 10.461, "c": 3.733}, "sites": [["La", "4g", 0.2502, 0, 0], ["La", "4j", 0, 0.2518, 0.5], ["C", "2c", 0.5, 0, 0.5], ["O", "2d", 0, 0, 0.5], ["O", "4e", 0.25, 0.25, 0]], "relaxed_in": "r²SCAN", "starting_structure": "a calculated one from the Alexandria database"}, "values": {"unscreened_plasma_energy_of_free_electrons_eV": 4.7, "least_unscreened_plasma_energy_over_polarisations_eV": 4.63, "polarisation_of_plasmon_and_onset": "none, as they are those of the mean ε", "lowest_plasmon_eV": 12.1, "interband_onset_eV": null, "reflectance_percent": {"450 nm": 15, "550 nm": 25, "633 nm": 28, "650 nm": 28}, "permittivity_at_633_nm": {"ε1": 0.06, "ε2": 4.2}, "dip_in_reflectance": {"wavelength_nm": 410, "reflectance_percent": 10}, "interband_ε2": {"0.5 eV": 9.0, "0.75 eV": 3.7, "1 eV": 1.7, "1.25 eV": 1.0, "1.5 eV": 2.1, "2 eV": 3.9, "3 eV": 1.9, "5 eV": 2.4}, "colour_CIELAB": {"L*": 57, "a*": -2, "b*": 17, "C*": 17}, "sunlight_absorbed_by_an_opaque_piece_percent": 51, "daylight_through_a_10_nm_film_percent": 67, "width_of_hyperbolic_range_eV": 0.0, "absorption_of_a_small_sphere_in_water_um2_per_um3": {"400 to 700 nm": 27, "700 to 1350 nm": 25}, "mean_interband_ε2_from_800_to_2500_nm": 2.9}, "ground_state": {"method": "r²SCAN", "program": "dft", "energy_above_hull_meV_per_atom": 7, "magnetic_order": "none"}, "notes_on_the_results": {"notes": ["The free electrons' plasma energy is 4.70 eV (4.8 along a, 4.7 along b and 4.6 along c). The mean ε₁ first rises through zero at 1.92 eV, but with an ε₂ of 4.2 that is too damped to count as a plasmon. With such a loss a zero counts only if its width is under a fifth of its energy, and this one's width is more than that energy. The lowest zero that is sharp, or has little loss, is the plasmon at 12.10 eV.", "Up to 8 eV, the mean ε₂ of the transitions between bands has local peaks of 3.8 at 2.0 eV, 3.8 at 4.0 eV and 6.8 at 7.0 eV. It is already over 1 at 0.3 eV, the lowest energy that is looked at, so no onset is given. A clear window, in which it stays under 1 just above the plasmon, is looked for only where the plasmon lies under 5 eV.", "Between 0.5 and 5 eV, a small sphere of it in water absorbs with its most prominent peak at 1.47 eV, where its cross-section for each volume is 60 μm² per μm³ and ε is −3.9 + 2.4i for the polarisation that absorbs most. The sphere's plasmon needs ε₁ near −3.5 and a small ε₂.", "From 2.09 eV to 2.34 eV, ε₁ is negative for one polarisation and positive for another, and that is the widest of several such stretches. But to count as hyperbolic it has to be larger in size than ε₂ in both, and no such range is 0.05 eV wide. Within that stretch it comes nearest at 2.24 eV, where ε is 1.2 + 3.9i along a, 0.85 + 3.9i along b and −0.31 + 3.9i along c."]}, "run_times": {"this_property": ["r²SCAN single point with independent-particle optics (8 atoms, 384 k-points, 91 empty bands): 46 min on 4 vCPUs (AMD EPYC)."]}}